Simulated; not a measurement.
{"formula": "CaSb2F12", "space_group": "C2", "property": "band gap", "method": {"name": "HSE06, without phonons or spin–orbit coupling, but for the values that name the coupling", "program": "dft"}, "notes": ["The change that spin–orbit coupling makes to the gap is from HSE06 made self-consistent with it.", "Coordinates of k are in the reciprocal axes of the conventional cell."], "caution": "The crystal's structure or ground state is in some doubt; see the notes after the results.", "structure": {"cell": {"a": 5.096, "b": 8.77, "c": 9.594, "beta": 100.7}, "sites": [["Ca", "2a", 0, 0, 0], ["Sb", "4c", 0.0962, 0.6661, 0.2765], ["F", "4c", 0.0956, 0.5188, 0.8573], ["F", "4c", 0.0995, 0.8121, 0.8574], ["F", "4c", 0.1589, 0.1678, 0.8576], ["F", "4c", 0.1881, 0.6643, 0.6269], ["F", "4c", 0.21, 0.0076, 0.6267], ["F", "4c", 0.2154, 0.3262, 0.6263]], "relaxed_in": "r²SCAN+rVV10", "starting_structure": "a calculated one from the Open Quantum Materials Database"}, "values": {"band_gap_eV": 7.25, "gap_type": "indirect", "valence_top_at": "zone-boundary point k = (0, 1, 0)", "conduction_bottom_at": "Γ", "least_direct_gap_eV": 7.31, "least_direct_gap_at": "Γ", "band_gap_with_spin_orbit_eV": 7.26, "least_direct_gap_with_spin_orbit_eV": 7.3}, "ground_state": {"method": "r²SCAN+rVV10", "program": "dft", "energy_above_hull_meV_per_atom": 7, "band_gap_eV": 5.71, "band_gap_with_spin_orbit_eV": 5.72, "magnetic_order": "none"}, "notes_on_the_results": {"notes": ["The remaining notes are on the crystal's structure and ground state.", "The crystal's relaxation began in space group P1 with 15 atoms in the primitive cell, and ended within 0.03 Å of the higher symmetry of space group C2.", "The crystal lies 7 meV per atom above another structure of this formula, one built by analogy with a form of MnSb₂F₁₂, in space group P-1."], "on_the_method": {"known_error": "In our tests on 19 halides to which it gave over 6 eV, HSE06 was 2 eV narrower than the measured gap on average."}}, "run_times": {"this_property": ["HSE06 single point with band energies, 2 runs (15 atoms): 25 s (24 k-points, bands at 2 k-points) and 40 s (32 k-points, bands at 6 k-points) on 16 vCPUs (Intel Xeon).", "HSE06+SOC single point with band energies (15 atoms, 24 k-points, bands at 2 k-points): 93 s on 16 vCPUs (AMD EPYC).", "Together these used 42 vCPU-minutes."]}}